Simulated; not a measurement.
{"formula": "C18H12CuS12", "space_group": "P-1", "property": "Bader charges", "method": {"name": "r²SCAN+rVV10, with Bader's analysis of the density", "program": "our DFT code", "known_error": "In our tests on over 100 crystals, our DFT code's and VASP's mean charges of an element differed by 0.01 e in the median, and by about 0.3 e at most, in perchlorates, where our DFT code's match a calculation with all the electrons."}, "notes": ["Sites are numbered by element in the order of the structure's list, and are given only where an element's atoms differ by 0.05 e or more.", "A Bader charge is not an oxidation state: in a salt it's usually smaller, and in an alloy it also counts how the atoms share the space.", "Our own script averages the atoms' charges, and gives any maximum of the density on a bond between two like atoms of a non-metal or metalloid to those atoms.", "Electrons between the atoms, as in an electride, count as an atom's unless the density has a maximum there.", "The remaining notes are on the crystal's structure and ground state.", "Without a U, r²SCAN+rVV10 can turn an insulating salt or complex with moments into a metal.", "r²SCAN+rVV10 can give a metal moments that are too large, or that the real one lacks, and can choose the wrong order."], "values": {"mean_charges_e": {"Cu": 0.66, "C": -0.19, "H": 0.04, "S": 0.19}, "charges_of_unlike_sites_e": {"C1": -0.37, "C2": 0.03, "C3": 0.01, "C4": -0.18, "C5": -0.38, "C6": -0.33, "C7": -0.31, "C8": 0.03, "C9": -0.18, "S1": 0.33, "S2": -0.08, "S3": 0.29, "S4": 0.3, "S5": -0.04, "S6": 0.32}, "mean_basin_volumes_Å3": {"Cu": 13.8, "C": 9.3, "H": 6.0, "S": 23.5}}, "structure": {"cell": {"a": 6.394, "b": 7.232, "c": 12.006, "alpha": 89.85, "beta": 96.87, "gamma": 103.83}, "sites": [["Cu", "1a", 0, 0, 0], ["C", "2i", 0.1039, 0.1145, 0.2529], ["C", "2i", 0.1051, 0.5824, 0.1819], ["C", "2i", 0.2317, 0.5413, 0.0855], ["C", "2i", 0.2792, 0.6315, 0.2789], ["C", "2i", 0.3057, 0.1119, 0.223], ["C", "2i", 0.3707, 0.2151, 0.4329], ["C", "2i", 0.462, 0.2745, 0.5403], ["C", "2i", 0.4757, 0.5766, 0.1321], ["C", "2i", 0.477, 0.6301, 0.2517], ["H", "2i", 0.0236, 0.5417, 0.8019], ["H", "2i", 0.0286, 0.7013, 0.1633], ["H", "2i", 0.1699, 0.3939, 0.0551], ["H", "2i", 0.2111, 0.6338, 0.0152], ["H", "2i", 0.4226, 0.3089, 0.9111], ["H", "2i", 0.4623, 0.5511, 0.8761], ["S", "2i", 0.095, 0.1758, 0.3913], ["S", "2i", 0.1298, 0.9397, 0.839], ["S", "2i", 0.2609, 0.6892, 0.4165], ["S", "2i", 0.3068, 0.3126, 0.6437], ["S", "2i", 0.3435, 0.0533, 0.0905], ["S", "2i", 0.4779, 0.8279, 0.6704]], "relaxed_in": "r²SCAN+rVV10", "starting_structure": "a measured one from the Crystallography Open Database"}, "ground_state": {"method": "r²SCAN+rVV10", "program": "our DFT code", "energy_above_hull_meV_per_atom": 199, "magnetic_order": "antiferromagnetic"}, "notes_on_the_results": {"notes": ["The remaining notes are on the crystal's structure and ground state.", "The ground state's Fermi level lies about 0.6 eV below a gap of about 1.2 eV, with 6 holes between them for every 86 atoms."]}, "run_times": {"this_property": ["Our DFT code, r²SCAN+rVV10 single point with Bader charges (86 atoms, 96 k-points, spin-polarised): 9.1 min on 16 vCPUs (AMD EPYC)."]}}